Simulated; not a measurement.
{"formula": "Ni3(P2O7)2", "space_group": "P-1", "property": "relaxed structure and formation energy", "method": {"name": "r²SCAN+U+rVV10 (U = 2.4 eV on Ni)", "program": "dft", "known_error": "On oxides and halides with a U in our tests, it missed measured formation enthalpies by 0.03 eV per atom and volumes by 2% on average. Its competing phases and elements may have used any of our builds. Put on one zero, their energies agreed within 0.13 meV per atom in nine of ten, but about one magnetic run in fifty ended in another state."}, "notes": ["The hull is built from a list of measured and predicted phases of these elements, in the same method. Most of those were relaxed by a learned potential and then loosely by DFT, which in a few left the potential's cell as it was.", "The energies of the metals with a U, and of O₂, F₂ and Cl₂, each have a shift that is fitted to measured formation enthalpies.", "A label such as Ni1 counts that element's sites, in the structure's order.", "The formation energy is relative to Ni's fitted energy, black P (measured enthalpies usually start from red P or else from white P, which lies higher) and O₂'s fitted energy.", "Its gap is called direct or indirect in the zone of the magnetic cell, which is twice as large as the crystal's primitive cell and folds its bands.", "In our tests on oxides, the gap in r²SCAN with a U missed measured ones by 0.5 eV on average, and was about as often too wide as too narrow.", "r²SCAN+U+rVV10 can choose the wrong magnetic order, or give one to a crystal that really has none."], "caution": "Some of these results are doubtful; see the notes after them.", "structure": {"cell": {"a": 5.177, "b": 6.267, "c": 15.379, "alpha": 84.56, "beta": 78.77, "gamma": 72.87}, "sites": [["Ni", "2i", -0.0057, 0.1925, 0.3182], ["Ni", "2i", 0.1845, 0.7959, 0.0979], ["Ni", "2i", 0.2622, 0.4284, 0.8264], ["P", "2i", 0.1251, 0.6664, 0.3005], ["P", "2i", 0.291, 0.2913, 0.0422], ["P", "2i", 0.4012, 0.8888, 0.8176], ["P", "2i", 0.3949, 0.3206, 0.4272], ["O", "2i", 0.0545, 0.4823, 0.7111], ["O", "2i", -0.0451, 0.891, 0.3347], ["O", "2i", 0.1045, 0.5027, 0.0883], ["O", "2i", 0.1557, 0.1068, 0.0529], ["O", "2i", 0.2048, 0.1222, 0.8348], ["O", "2i", 0.2698, 0.7407, 0.7787], ["O", "2i", 0.2965, 0.7453, 0.581], ["O", "2i", 0.2707, 0.1529, 0.3998], ["O", "2i", 0.2599, 0.365, 0.5238], ["O", "2i", 0.3238, 0.6829, 0.2138], ["O", "2i", 0.3188, 0.0998, 0.2292], ["O", "2i", 0.3191, 0.5472, 0.369], ["O", "2i", 0.4158, 0.3404, 0.9467], ["O", "2i", 0.4375, 0.7814, 0.9142]], "relaxed_in": "r²SCAN+U+rVV10 (U = 2.4 eV on Ni)", "before_relaxation": {"source": "a calculated one from the Materials Project", "space_group": "P-1", "cell": {"a": 5.285, "b": 6.381, "c": 16.035, "alpha": 81.74, "beta": 80.53, "gamma": 73.04}, "sites": [["Ni", "2i", 0.0435, 0.1348, 0.3137], ["Ni", "2i", 0.2049, 0.7772, 0.0948], ["Ni", "2i", 0.2297, 0.4599, 0.8316], ["P", "2i", 0.1771, 0.6118, 0.2908], ["P", "2i", 0.3006, 0.28, 0.0435], ["P", "2i", 0.3612, 0.9252, 0.8216], ["P", "2i", 0.4412, 0.2652, 0.4216], ["O", "2i", 0.0017, 0.5322, 0.7214], ["O", "2i", 0.0142, 0.8247, 0.3254], ["O", "2i", 0.1208, 0.4842, 0.0861], ["O", "2i", 0.1706, 0.0943, 0.0542], ["O", "2i", 0.1715, 0.1516, 0.8418], ["O", "2i", 0.2189, 0.7827, 0.7876], ["O", "2i", 0.2582, 0.8265, 0.5906], ["O", "2i", 0.2928, 0.1091, 0.4017], ["O", "2i", 0.3284, 0.3354, 0.51], ["O", "2i", 0.3607, 0.648, 0.2068], ["O", "2i", 0.3833, 0.0486, 0.2307], ["O", "2i", 0.3855, 0.4817, 0.3535], ["O", "2i", 0.4081, 0.3443, 0.9511], ["O", "2i", 0.4281, 0.7971, 0.913]]}}, "values": {"formation_energy_eV_per_atom": -1.916, "energy_above_hull_meV_per_atom": 113, "band_gap_eV": 0.15, "gap_is_direct": false, "least_direct_gap_eV": 0.24, "density_g_per_cm3": 3.72, "volume_Å3_per_atom": 11.13, "magnetic_order": "antiferromagnetic", "kind_of_order_is_decided_in_this_method": true, "net_moment_μB_per_formula_unit": 0.0, "dimensions_of_bonding": 2, "is_polar": false, "nearest_neighbours_Å": {"P–O": 1.5, "Ni–O": 1.92}, "neighbours": {"Ni1": "6 O at 1.92 to 2.15 Å [NiO₆ octahedron, uneven bonds, angles 78 to 97°]", "Ni2": "5 O at 1.98 to 2.04 Å", "Ni3": "6 O at 2.02 to 2.20 Å", "P1, P2, P3 and P4": "4 O at 1.50 to 1.60 Å", "O1, O3, O5, O6, O10 and O13": "1 P at 1.52 to 1.54 Å and 2 Ni at 2.00 to 2.20 Å", "O2, O4, O7, O8 and O11": "1 P at 1.50 to 1.51 Å and 1 Ni at 1.92 to 2.03 Å (P–O–Ni 130 to 152°)", "O9": "1 P at 1.53 Å", "O12 and O14": "2 P at 1.58 to 1.60 Å (128 to 140° apart)"}, "shortest_distances_of_other_pairs_Å": {"Ni–Ni": 3.04}, "lowest_mixture_of_other_formulas": [{"formula": "Ni2P2O7", "space_group": "P2_1/c", "share_of_atoms": 0.524, "formation_energy_eV_per_atom": -2.082, "structure_is_from": "the Materials Project"}, {"formula": "NiP2O6", "space_group": "C2/c", "share_of_atoms": 0.429, "formation_energy_eV_per_atom": -2.188, "structure_is_from": "the Materials Project"}, {"formula": "O2", "share_of_atoms": 0.048}], "energy_above_that_mixture_meV_per_atom": 113}, "notes_on_the_results": {"notes": ["DFT reaches this structure both by itself and after a learned potential has taken the relaxation's first steps. No distortion of lower symmetry was looked for, except any that an order of spins or orbitals brings, so the crystal may be unstable against one.", "The crystal's relaxation moved far from the starting structure.", "Through its 6 O, Ni1 shares an edge with 1 Ni, and corners with 6 P. Through its 5 O, Ni2 shares edges with 2 Ni, and corners with 5 P. Through its 6 O, Ni3 shares edges with 3 Ni, and corners with 6 P. Through their 4 O, P1 to P3 each share corners with 5 Ni and 1 P (P–O–P 128 to 140°). Through its 4 O, P4 shares corners with 2 Ni and 1 P (P–O–P 140°).", "The strongest bonds, judged by their lengths, form layers, and the shortest contact between those is O–O at 2.69 Å.", "Another structure of this formula, one built by analogy with a form of Fe₃P₄O₁₄, in space group P-1 too but with its atoms arranged differently, lies 42 meV per atom above the crystal.", "Occupations of the d shells' natural orbitals, out of 1 for each spin, with U = 2.4 eV on Ni: Ni1, majority 1.00 × 3, 0.99, 0.77 and minority 1.00 × 2, 0.99, 0.20, 0.15; Ni2, majority 1.00 × 3, 0.99, 0.98 and minority 1.00 × 2, 0.99, 0.14, 0.09; Ni3, majority 1.00 × 4, 0.99 and minority 1.00, 0.99 × 2, 0.13, 0.10.", "The electrons with a U may settle in several states, and this is the lowest that a search found in this cell."]}, "run_times": {"relaxation_and_ground_state": ["The learned potential PET-OMat, first guess at the structure, which DFT may not use (42 atoms): 19 s on 4 vCPUs (AMD EPYC).", "r²SCAN+U+rVV10 single point, 64 runs: from 20 s to 2.0 min (both of those: 42 atoms, 40 k-points, spin-polarised, light settings) on 16 vCPUs, summing to 65 min.", "r²SCAN+U+rVV10 search for the lowest filling of the orbitals, 3 runs (spin-polarised, light settings): from 2.7 min (84 atoms, 6 k-points) to 10 min (42 atoms, 9 k-points) on 16 vCPUs (Intel Xeon), summing to 17 min.", "r²SCAN+U+rVV10 relaxation, 11 runs: from 31 s (42 atoms, 40 k-points, 2 steps) to 8.8 min (84 atoms, 120 k-points, spin-polarised, 2 steps) on 16 vCPUs, summing to 50 min.", "r²SCAN+U+rVV10 single point with band energies, 2 runs (84 atoms, 120 k-points, spin-polarised): 13 min (bands at 115 k-points) and 13 min (bands at 52 k-points) on 16 vCPUs (Intel Xeon).", "Together these used 42 vCPU-hours."]}}